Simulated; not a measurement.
{"material": "Hf0.5Zr0.5O2 with Lu on 6.25% of the cation sites and compensating vacancies on 1.56% of the O sites, as a (111) film at 0% biaxial strain", "wanted": "its permittivity, stiffness and piezoelectric constants", "series": ["Hf0.5Zr0.5O2 with 2 X on cation sites and 1 anion vacancy, in a cell of 32 formula units, as a (111) film at 0% strain: the element X changes", "Fluorite oxides with 2 Lu on cation sites and 1 anion vacancy, in a cell of 32 formula units, as a (111) film at 0% strain: the host changes", "Hf0.5Zr0.5O2 with 2 Lu on cation sites and 1 anion vacancy, in a cell of 32 formula units, as a (111) film: the strain changes"], "method": "Plane-wave PAW DFT in our DFT code, at 0 K, in a neutral periodic cell of 32 formula units, Hf15Zr15Lu2O63, with a smooth cutoff centred at 570 eV (510 in HSE06). Structures were searched with the learned potential PET-MAD, and relaxed on the forces of r²SCAN+rVV10. The cations are in one fixed quasi-random arrangement. Vacancies and guest anions are on the lowest sites that a search of each stress-free phase found. The search for the tetragonal phase leans against forms in which Hf and Zr lose their eighth bond, so such a form can lie lower. The film is a bulk cell with no surfaces, whose plane is held at this strain from the same composition's stress-free polar phase (positive is tensile). It can stretch and shear out of that plane. The other phases are clamped to that plane, each in the lowest of the orientations that fit it best. One that wasn't found may last in an orientation that fits less well. Values in r²SCAN, PBEsol and LDA are each relaxed again in that functional, on its own lattice. Gaps are between the last filled and the first empty level on four k-points that include Γ, after a search for lower electronic states, and HSE06's are on the r²SCAN+rVV10 structures. Optical permittivities and Born charges are by perturbation theory, on k-points that our DFT code refines. The ions' harmonic response, the stiffness and the Berry phases are by finite differences on the k-point (¼, ¼, ¼).", "definitions": "Permittivities are relative and at fixed strain, stiffnesses are at fixed field, and piezoelectric constants are the proper ones. All are those of one domain, with no part from moving walls, hopping defects or a change of phase. Axes 1, 2 and 3 are x, y and z, which lie along or near each cell's a, b and c. In the polar phase a is the long axis, and c points along the polarisation as counted from the fluorite structure. The tetragonal phase has a cell like the fluorite's, and its fourfold axis is that of its largest shift, which is usually a. d33f is along the normal of the film, with the plane across it clamped. A mean is a third of the trace. Stiffnesses are the slopes of the stress in the strained state, and C13 is that of σ3. The effective polar frequency is that at which one vibration with all the Born charges' strength would give the ions' part of the permittivity. The shifts are means along axis 3, for a field or a strain along it, and linearity is tested only there. Coordinations are Hoppe's effective ones.", "known_errors": ["Mean errors of r²SCAN+rVV10 against measurements at room temperature, with marks that were set beforehand: monoclinic and polar fluorites' static permittivity, 17% on 4 values (mark 25%); bulk yttria-stabilised zirconia's static permittivity, 21% on 4 values (mark 20%) and 44% on 1 change with doping, which misses; doped tetragonal and cubic films' static permittivity, 41% on 6 values (mark 25%), which misses; yttria-stabilised zirconia's optical permittivity, 9% on 1 value (mark 10%).", "For HfO2 and its alloys alone, the sizes were off by these amounts: static permittivity −31 to +145% (8 values).", "For ZrO2 and its alloys alone, the sizes were off by these amounts: static permittivity −11 to +27% (6 values); optical permittivity +9% (1 value).", "Laboratories differ by up to about half on these permittivities. Stiffnesses, piezoelectric constants, strained films and uncompensated vacancies weren't checked against measurements.", "Against denser k-meshes, in one or two doped cells, the semilocal permittivities, stiffnesses and e33 moved by 0.2% at most, and the shears' e by under 2%, but the one k-point splits tetragonal HfO2's two equal principal values by up to 6%.", "In 16 polar cells VASP, along our DFT code's patterns of shifts, differed on average by 2.9% in the ions' part of ε33, 3.7% in e33 and 0.6% in C33.", "In 3 doped hafnias, the standard deviation between two or three quasi-random arrangements was 0 to 2% in the monoclinic phase's mean static permittivity, 1 to 5% in the polar one's, 18 to 39% in the tetragonal one's and 7 to 43% in e33.", "In 5 doped zirconias, the standard deviation between two or three quasi-random arrangements was 0 to 1% in the monoclinic phase's mean static permittivity, 1 to 10% in the polar one's, 2 to 7% in the tetragonal one's and 3 to 32% in e33."], "phases": {"polar orthorhombic (Pca2₁)": {"mean_static_permittivity": {"r²SCAN+rVV10": 22.6, "r²SCAN": 23.3, "PBEsol": 23.9, "LDA": 22.6}, "static_permittivity_normal_to_the_film": {"r²SCAN+rVV10": 22.3, "r²SCAN": 22.9, "PBEsol": 23.6, "LDA": 22.3}, "static_permittivity_11_22_33": {"r²SCAN+rVV10": [19.7, 23.9, 24.2], "r²SCAN": [20.2, 24.8, 24.9], "PBEsol": [20.9, 25.8, 25.0], "LDA": [19.8, 24.2, 23.7]}, "mean_optical_permittivity": {"r²SCAN+rVV10": 4.83, "r²SCAN": 4.8, "PBEsol": 5.25, "LDA": 5.25}, "e33_C_per_m2": {"r²SCAN+rVV10": -1.27, "r²SCAN": -1.11, "PBEsol": -1.19, "LDA": -1.36}, "e31_C_per_m2": {"r²SCAN+rVV10": -1.23, "r²SCAN": -1.48, "PBEsol": -1.2, "LDA": -0.88}, "e32_C_per_m2": {"r²SCAN+rVV10": -1.48, "r²SCAN": -1.46, "PBEsol": -1.4, "LDA": -1.37}, "e15_C_per_m2": {"r²SCAN+rVV10": -0.17, "r²SCAN": -0.22, "PBEsol": -0.17, "LDA": -0.09}, "e24_C_per_m2": {"r²SCAN+rVV10": 0.67, "r²SCAN": 0.66, "PBEsol": 0.71, "LDA": 0.74}, "d33f_pm_per_V": {"r²SCAN+rVV10": -1.73, "r²SCAN": -1.83, "PBEsol": -1.61, "LDA": -1.33}, "C11_C22_C33_GPa": {"r²SCAN+rVV10": [379, 391, 387], "r²SCAN": [360, 389, 389], "PBEsol": [364, 375, 373], "LDA": [398, 394, 387]}, "C23_C13_C12_GPa": {"r²SCAN+rVV10": [130, 117, 152], "r²SCAN": [129, 109, 142], "PBEsol": [128, 117, 148], "LDA": [137, 133, 167]}, "C44_C55_C66_GPa": {"r²SCAN+rVV10": [87, 84, 120], "r²SCAN": [85, 79, 115], "PBEsol": [80, 79, 114], "LDA": [85, 87, 123]}, "gap_eV": {"r²SCAN+rVV10": 3.79, "r²SCAN": 3.87, "PBEsol": 3.4, "LDA": 3.36, "HSE06": 4.93}, "lattice_constants_A": {"r²SCAN+rVV10": [5.25, 5.052, 5.093], "r²SCAN": [5.266, 5.063, 5.108], "PBEsol": [5.242, 5.045, 5.086], "LDA": [5.196, 5.008, 5.044]}, "what_explains_them_in_r²SCAN+rVV10": {"volume_per_cation_site_A3": 33.77, "density_g_per_cm3": 8.304, "by_element": {"Lu": {"coordination": 6.3, "bond_A": 2.217, "bader_charge_e": 2.21, "mean_born_charge_e": 3.86, "shift_against_O_pm_per_MV_per_cm": 0.94, "shift_against_O_pm_per_percent_of_strain": -1.43}, "Hf": {"coordination": 6.7, "bond_A": 2.131, "bader_charge_e": 2.73, "mean_born_charge_e": 5.21, "shift_against_O_pm_per_MV_per_cm": 0.77, "shift_against_O_pm_per_percent_of_strain": -0.96}, "Zr": {"coordination": 6.6, "bond_A": 2.142, "bader_charge_e": 2.69, "mean_born_charge_e": 5.3, "shift_against_O_pm_per_MV_per_cm": 0.83, "shift_against_O_pm_per_percent_of_strain": -0.98}, "O": {"coordination": 3.4, "bond_A": 2.139, "bader_charge_e": -1.36, "mean_born_charge_e": -2.63}}, "mean_stress_in_the_plane_GPa": 0.2, "anions'_mean_polar_shift_A": 0.272, "vacancies'_and_guest_anions'_sites": [{"what": "anion vacancy", "bonded_sites": ["Hf", "Lu", "Zr"], "nearest_dopant_A": 2.0}], "effective_polar_frequency_per_cm": 305, "ions'_part_of_the_permittivity_33": {"linear": 19.4, "between fields of ±1 MV/cm": 19.4}, "with_the_ions_clamped": {"e33_C_per_m2": 0.6, "C33_GPa": 431}, "ions'_part_of_e33_C_per_m2": {"linear": -1.87, "between strains of ±0.5%": -1.88}}}, "tetragonal (P4₂/nmc)": {"orientation": "It has its fourfold axis at about 55° to the film's normal.", "mean_static_permittivity": {"r²SCAN+rVV10": 45.5, "r²SCAN": 48.0, "PBEsol": 46.5, "LDA": 39.5}, "static_permittivity_normal_to_the_film": {"r²SCAN+rVV10": 45.7, "r²SCAN": 44.7, "PBEsol": 44.6, "LDA": 37.8}, "static_permittivity's_principal_values": {"r²SCAN+rVV10": [19.8, 53.7, 63.1], "r²SCAN": [19.8, 59.8, 64.4], "PBEsol": [21.2, 57.9, 60.3], "LDA": [21.6, 45.4, 51.5]}, "mean_optical_permittivity": {"r²SCAN+rVV10": 4.88, "r²SCAN": 4.84, "PBEsol": 5.31, "LDA": 5.34}, "gap_eV": {"r²SCAN+rVV10": 4.51, "r²SCAN": 4.57, "PBEsol": 4.01, "LDA": 3.92, "HSE06": 5.74}, "lattice_constants_A": {"r²SCAN+rVV10": [5.179, 5.071, 5.082], "r²SCAN": [5.199, 5.083, 5.094], "PBEsol": [5.166, 5.065, 5.075], "LDA": [5.108, 5.025, 5.037]}, "share_of_Hf_and_Zr_with_eight_bonds_of_those_that_vacancies_allow": {"r²SCAN+rVV10": 0.99, "r²SCAN": 0.99, "PBEsol": 0.99, "LDA": 0.99}, "what_explains_them_in_r²SCAN+rVV10": {"angles_deg": [89.8, 90.9, 90.6], "volume_per_cation_site_A3": 33.36, "density_g_per_cm3": 8.406, "by_element": {"Lu": {"coordination": 7.5, "bond_A": 2.28, "bader_charge_e": 2.24, "mean_born_charge_e": 3.93, "shift_against_O_pm_per_MV_per_cm": 2.15}, "Hf": {"coordination": 6.6, "bond_A": 2.137, "bader_charge_e": 2.73, "mean_born_charge_e": 5.27, "shift_against_O_pm_per_MV_per_cm": 2.22}, "Zr": {"coordination": 6.8, "bond_A": 2.159, "bader_charge_e": 2.7, "mean_born_charge_e": 5.38, "shift_against_O_pm_per_MV_per_cm": 2.12}, "O": {"coordination": 3.4, "bond_A": 2.155, "bader_charge_e": -1.36, "mean_born_charge_e": -2.66}}, "mean_stress_in_the_plane_GPa": 0.3, "anions'_mean_tetragonal_shift_along_a_b_c_A": [0.23, 0.0, 0.04], "vacancies'_and_guest_anions'_sites": [{"what": "anion vacancy", "bonded_sites": ["Hf", "Hf", "Zr", "Zr"], "nearest_dopant_A": 4.0}], "effective_polar_frequency_per_cm": 203, "ions'_part_of_the_permittivity_33": {"linear": 53.0, "between fields of ±1 MV/cm": 53.7}}}, "monoclinic (P2₁/c)": {"orientation": "It has its long axis (when stress-free) at about 55° to the film's normal, its twofold axis at about 55° to the film's normal and the normal within its acute angle.", "mean_static_permittivity": {"r²SCAN+rVV10": 25.8, "r²SCAN": 25.6, "PBEsol": 25.6, "LDA": 24.9}, "static_permittivity_normal_to_the_film": {"r²SCAN+rVV10": 23.1, "r²SCAN": 22.5, "PBEsol": 23.3, "LDA": 23.0}, "static_permittivity's_principal_values": {"r²SCAN+rVV10": [16.6, 24.0, 36.8], "r²SCAN": [16.7, 24.2, 36.1], "PBEsol": [17.3, 24.4, 35.1], "LDA": [17.2, 23.8, 33.8]}, "mean_optical_permittivity": {"r²SCAN+rVV10": 4.66, "r²SCAN": 4.63, "PBEsol": 5.05, "LDA": 5.08}, "gap_eV": {"r²SCAN+rVV10": 4.1, "r²SCAN": 4.18, "PBEsol": 3.7, "LDA": 3.65, "HSE06": 5.28}, "lattice_constants_A": {"r²SCAN+rVV10": [5.086, 5.189, 5.384], "r²SCAN": [5.095, 5.206, 5.412], "PBEsol": [5.082, 5.187, 5.384], "LDA": [5.044, 5.139, 5.315]}, "what_explains_them_in_r²SCAN+rVV10": {"angles_deg": [85.3, 88.6, 90.4], "volume_per_cation_site_A3": 35.39, "density_g_per_cm3": 7.922, "by_element": {"Lu": {"coordination": 6.1, "bond_A": 2.22, "bader_charge_e": 2.22, "mean_born_charge_e": 3.84, "shift_against_O_pm_per_MV_per_cm": 0.55}, "Hf": {"coordination": 6.2, "bond_A": 2.113, "bader_charge_e": 2.73, "mean_born_charge_e": 5.2, "shift_against_O_pm_per_MV_per_cm": 0.55}, "Zr": {"coordination": 6.2, "bond_A": 2.132, "bader_charge_e": 2.69, "mean_born_charge_e": 5.28, "shift_against_O_pm_per_MV_per_cm": 0.51}, "O": {"coordination": 3.2, "bond_A": 2.129, "bader_charge_e": -1.36, "mean_born_charge_e": -2.62}}, "mean_stress_in_the_plane_GPa": 3.2, "vacancies'_and_guest_anions'_sites": [{"what": "anion vacancy", "bonded_sites": ["Hf", "Lu", "Zr"], "nearest_dopant_A": 2.0}], "effective_polar_frequency_per_cm": 276, "ions'_part_of_the_permittivity_33": {"linear": 13.0, "between fields of ±1 MV/cm": 13.1}}}}, "r²SCAN+rVV10_structure_of_the_polar_phase": {"cell_A": [[10.501, 0.002, 0.014], [-0.01, 10.103, 0.014], [-0.01, 0.002, 10.185]], "fractional_positions": {"Lu": "0.9866 0.9941 0.9981; 0.7697 0.4799 0.7411", "Hf": "0.9840 0.9901 0.5020; 0.0184 0.7594 0.2506; 0.9844 0.4909 0.4970; 0.0165 0.2575 0.7504; 0.7352 0.7581 0.4991; 0.7338 0.2560 0.4980; 0.4985 0.7638 0.7403; 0.5145 0.7588 0.2489; 0.4863 0.4907 0.0026; 0.4864 0.4886 0.5031; 0.5166 0.2582 0.7514; 0.2661 0.9909 0.2480; 0.2338 0.7583 0.0003; 0.2319 0.7583 0.4982; 0.2331 0.2610 0.0029", "Zr": "0.0156 0.7565 0.7510; 0.9844 0.4915 0.9999; 0.0173 0.2583 0.2490; 0.7657 0.9890 0.7478; 0.7681 0.9941 0.2550; 0.7413 0.7671 0.0176; 0.7657 0.4921 0.2517; 0.7358 0.2584 0.0019; 0.4842 0.9921 0.9967; 0.4839 0.9941 0.4973; 0.5147 0.2592 0.2498; 0.2596 0.9935 0.7500; 0.2673 0.4893 0.7507; 0.2672 0.4928 0.2514; 0.2335 0.2574 0.4998", "O": "0.8591 0.8508 0.8742; 0.8823 0.8518 0.6247; 0.8689 0.8544 0.3781; 0.8811 0.8528 0.1328; 0.9244 0.5964 0.8252; 0.8221 0.5909 0.5591; 0.9368 0.5890 0.3160; 0.8138 0.5892 0.0666; 0.8736 0.3452 0.8760; 0.8855 0.3503 0.6211; 0.8653 0.3557 0.3751; 0.8841 0.3597 0.1263; 0.9317 0.0869 0.8049; 0.8132 0.0845 0.5637; 0.9354 0.0903 0.3237; 0.8137 0.0941 0.0782; 0.6151 0.8596 0.8731; 0.6289 0.8900 0.6247; 0.6152 0.8909 0.3755; 0.6325 0.8994 0.1270; 0.5802 0.6480 0.5914; 0.6840 0.6624 0.3205; 0.5719 0.6578 0.0722; 0.6163 0.3942 0.8756; 0.6294 0.3835 0.6202; 0.6167 0.3953 0.3750; 0.6332 0.3938 0.1257; 0.6784 0.1514 0.8255; 0.5667 0.1557 0.5728; 0.6812 0.1601 0.3227; 0.5635 0.1604 0.0693; 0.3616 0.8558 0.8712; 0.3782 0.8569 0.6193; 0.3646 0.8544 0.3710; 0.3863 0.8554 0.1213; 0.4468 0.5922 0.8248; 0.3254 0.5959 0.5753; 0.4365 0.5928 0.3263; 0.3210 0.5925 0.0718; 0.3687 0.3555 0.8754; 0.3847 0.3552 0.6258; 0.3682 0.3578 0.3768; 0.3829 0.3561 0.1252; 0.4342 0.0858 0.8157; 0.3155 0.0902 0.5690; 0.4336 0.0894 0.3183; 0.3174 0.0891 0.0677; 0.1185 0.8876 0.8712; 0.1319 0.8931 0.6220; 0.1164 0.8951 0.3752; 0.1390 0.8893 0.1279; 0.1852 0.6546 0.8228; 0.0711 0.6559 0.5708; 0.1840 0.6597 0.3224; 0.0666 0.6612 0.0706; 0.1184 0.3942 0.8752; 0.1342 0.3943 0.6255; 0.1171 0.3941 0.3749; 0.1361 0.3999 0.1253; 0.1821 0.1600 0.8243; 0.0672 0.1581 0.5707; 0.1861 0.1593 0.3193; 0.0711 0.1690 0.0737"}}, "notes_on_the_results": {"doubts": ["In every method the monoclinic cell lies 30 to 38% of the way from the pure phase to the tetragonal phase, so its permittivity can be far from an undistorted one's."]}, "run_times": ["one phase's search with PET-MAD, and its r²SCAN+rVV10 relaxations in our DFT code, 6 runs (95 atoms): 791 to 2,570 s each on 4 vCPUs (AMD EPYC).", "one phase's r²SCAN+rVV10 relaxations in our DFT code as a clamped film, with starts and steps from PET-MAD, 3 runs (95 atoms): 293 to 583 s each on 8 vCPUs (AMD EPYC, Intel Xeon).", "r²SCAN+rVV10 relaxations and responses to fields and strains, for 3 phases, in our DFT code (95 atoms): 9,438 s on 16 vCPUs (Intel Xeon).", "the phases relaxed again in r²SCAN, in our DFT code, with steps from PET-MAD (95 atoms): 304 s on 8 vCPUs (Intel Xeon).", "r²SCAN relaxations and responses to fields and strains, for 3 phases, in our DFT code (95 atoms): 2,583 s on 16 vCPUs (Intel Xeon).", "the phases relaxed again in PBEsol, in our DFT code, with steps from PET-MAD (95 atoms): 139 s on 8 vCPUs (Intel Xeon).", "PBEsol relaxations and responses to fields and strains, for 3 phases, in our DFT code (95 atoms): 2,422 s on 16 vCPUs (Intel Xeon).", "the phases relaxed again in LDA, in our DFT code, with steps from PET-MAD (95 atoms): 200 s on 8 vCPUs (Intel Xeon).", "LDA relaxations and responses to fields and strains, for 3 phases, in our DFT code (95 atoms): 1,997 s on 16 vCPUs (AMD EPYC).", "HSE06 single points in our DFT code, with a search for lower electronic states (95 atoms): 30 s on one H100."]}